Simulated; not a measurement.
{"formula": "SrYMn2O6", "space_group": "Pmn2_1", "property": "electric field gradients and quadrupole couplings", "method": {"name": "r²SCAN+U (U = 1.7 eV on Mn)", "program": "dft", "known_error": "In our tests on 74 crystals, none a known magnet or with a U, 83 quadrupole couplings lay typically 10% from the measured ones, but small ones can be far off, and in four salts with nearly degenerate d orbitals Fe's Mössbauer splittings were mostly 1.6 to 3 times too large."}, "notes": ["The gradients are those of the magnetic state, whose order, uneven filling of the orbitals or slight distortion can give a site a gradient or an asymmetry that the structure's symmetry forbids.", "The remaining notes are on the crystal's structure and ground state.", "r²SCAN+U can choose the wrong magnetic order, or give one to a crystal that really has none."], "caution": "Some of these results are doubtful; see the notes after them.", "values": {"sites": null}, "structure": {"cell": {"a": 7.58, "b": 5.478, "c": 5.386}, "sites": [["Sr", "2a", 0, 0.2245, 0], ["Y", "2a", 0, 0.6951, 0.4818], ["Mn", "4b", 0.2494, 0.7552, 0.9961], ["O", "2a", 0, 0.2766, 0.5505], ["O", "2a", 0, 0.7607, 0.9032], ["O", "4b", 0.2044, 0.9552, 0.2933], ["O", "4b", 0.2163, 0.4799, 0.2255]], "relaxed_in": "r²SCAN+U (U = 1.7 eV on Mn)", "starting_structure": "a guess, made by putting other elements into another crystal's structure, and relaxing or resizing it with learned potentials"}, "ground_state": {"method": "r²SCAN+U", "program": "dft", "energy_above_hull_meV_per_atom": 22, "magnetic_order": "ferromagnetic"}, "notes_on_the_results": {"notes": ["The gradients are for atoms at rest. Vzz is the tensor's principal value of largest size, in 10²¹ V/m², and η its asymmetry. C_Q is the size of eQVzz/h, for ⁵⁵Mn, which has spin 5/2 and Q = +330 mb (Stone, IAEA, INDC(NDS)-0833, 2021). A site's number counts its element's sites in the structure's order. None is given as a value, since a gradient at Mn didn't settle.", "The gradient at Mn didn't settle, since its Vzz of about +0.27 changes by 0.13 on a coarser mesh of k-points.", "Vzz at other sites: Sr −4.38, Y −5.86, O1 +9.85, O2 +8.58, O3 +9.37, O4 +9.71.", "At another element's site that isn't called unsure, a coarser mesh of k-points may change the gradient by up to a quarter, or by 0.04 × 10²¹ V/m² where it is small.", "The remaining notes are on the crystal's structure and ground state.", "The electrons with a U may settle in several states, and this is the lowest that a search found in this cell.", "The crystal comes out as a metal with its U, which suits insulators: a U favours moments, and an order of charges or orbitals that would open a gap can be missed."]}, "run_times": {"this_property": ["r²SCAN+U single point with electric field gradients, 2 runs (20 atoms, spin-polarised): 63 s (392 k-points) and 93 s (840 k-points) on 16 vCPUs (AMD EPYC)."]}}